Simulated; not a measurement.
{"formula": "K5AtO6", "space_group": "C2/m", "property": "refractive index and optical absorption", "method": {"name": "r²SCAN by independent particles, moved to HSE06's gap, without excitons, local fields, phonons or spin–orbit coupling", "program": "dft", "known_error": "In our tests on 54 crystals with direct gaps over 1.2 eV, it missed the refractive index measured below the gap by 3% on average, while Abbe numbers were about a quarter too high, and absorption near the edge was often only half the measured."}, "notes": ["If p, d or f levels of At form a band edge, spin–orbit coupling mixes them, which can brighten a weak or forbidden transition, though not one that parity forbids, and can shrink the spread between polarisations.", "The onsets share the error of HSE06's gap. In our tests on 150 semiconductors to which it gave 1 to 4 eV, HSE06 missed the measured gap by 0.3 eV on average, and was up to about 1 eV too narrow in ionic ones.", "The remaining notes are on the crystal's structure and ground state.", "Nearly all the compounds of At from which the hull is built are copies of like elements' compounds, so a missing competing phase is likelier than usual.", "Spin–orbit coupling, left out unless a result names it, is strong in At. In our r²SCAN tests it raised four astatides' formation energies by 0.2 eV per At atom, lowered KAtF₄'s by as much, and narrowed the astatides' gaps by up to 0.9 eV.", "The gap in r²SCAN is typically 20 to 30% too narrow, by our tests."], "structure": {"cell": {"a": 6.541, "b": 11.118, "c": 6.343, "beta": 110.95}, "sites": [["K", "2a", 0, 0, 0], ["K", "4g", 0, 0.3294, 0], ["K", "4h", 0, 0.1655, 0.5], ["At", "2d", 0, 0.5, 0.5], ["O", "4i", 0.3147, 0, 0.6946], ["O", "8j", 0.1938, 0.3713, 0.7001]], "relaxed_in": "r²SCAN", "starting_structure": "a guess, made by putting other elements into another crystal's structure, with its cell estimated from like compounds, by learned potentials and a fit to DFT's volumes"}, "values": {"refractive_index_at_long_wavelengths": 1.75, "electronic_permittivity": 3.06, "refractive_index_at_589_nm": 1.8, "refractive_index_at_589_nm_by_polarisation": {"along a": 1.8, "along b": 1.8, "perpendicular to the ab plane": 1.81}, "birefringence_at_long_wavelengths": 0.011, "birefringence_at_589_nm": 0.014, "abbe_number": null, "onset_of_direct_absorption_at_1_per_μm_eV": 3.18, "onset_above_band_gap_eV": 0.57, "onset_of_direct_absorption_at_10_per_μm_eV": 3.61, "direct_absorption_at_589_nm_per_μm": 0, "efficiency_of_an_ideal_solar_cell_0.5_μm_thick_by_direct_absorption_percent": 3.2}, "ground_state": {"method": "r²SCAN", "program": "dft", "energy_above_hull_meV_per_atom": 0, "magnetic_order": "none"}, "notes_on_the_results": {"notes": ["Every transition is moved up by 1.10 eV, which makes the least direct gap 2.68 eV, as in HSE06. The band gap in HSE06 is 2.61 eV, and without phonons nothing is absorbed between the two.", "The transition across r²SCAN's least direct gap, at Γ, is forbidden or nearly so: its Kane energy 2|p|²/m is under 0.01 eV. The first transition at that point whose mean Kane energy is 1 eV or more lies 0.62 eV higher.", "Direct absorption that is under 1 per μm, but can still matter in a thick piece, begins at the least direct gap of 2.68 eV.", "Some polarisation reaches 1 per μm at 3.12 eV, and at 3.22 eV all of them do, a spread of 0.10 eV. The first polarisation lies at 6° from a and the last at 37° from c, 68° apart.", "Up to 10 eV, the mean ε₂, smoothed by 0.1 eV, has peaks of 2.5 at 4.0 eV, 0.45 at 6.6 eV, 9.5 at 7.8 eV and 4.9 at 9.3 eV.", "The mean index rises by 0.0527 from 656 to 486 nm, for an Abbe number of 15.2, which doesn't count, since the crystal absorbs at or near those wavelengths.", "Sunlight (AM1.5G) offers 4.9 mA/cm² above the band gap of 2.61 eV, of which a film 500 nm thick on a mirror, with no reflection at its front, absorbs 1.5 by direct transitions. With only the radiative loss of a perfect absorber with that gap, a film's efficiency would be 3.2%."]}, "run_times": {"this_property": ["HSE06 single point with band energies (12 atoms, 40 k-points, bands at 2 k-points): 25 s on 16 vCPUs (Intel Xeon).", "r²SCAN single point with independent-particle optics, 2 runs (12 atoms, 100 k-points): 12 s (1 k-point for the optics, 19 empty bands) and 3.8 min (44 empty bands, k·p interpolation between the k-points) on 4 vCPUs (AMD EPYC).", "Together these used 23 vCPU-minutes."]}}